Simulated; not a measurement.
{"formula": "CaCu2Ge2", "space_group": "I4/mmm", "property": "plasma frequency and Fermi velocity", "method": {"name": "r²SCAN", "program": "The DFT code and BoltzTraP2 26.3.1", "known_error": "In our tests on 28 metals, its plasma frequencies missed the measured ones by 13% in the median and were mostly too high, most of all in the magnets Fe and FeSn, at 1.7 and 2.6 times the measured."}, "notes": ["BoltzTraP2 interpolated the bands from 264 irreducible k-points. The sums over the Fermi surface are at 300 K, without spin–orbit coupling. The plasma frequency is Drude's, unscreened. All electrons are taken to have one mean free path λ, which isn't calculated. Correlations that make electrons heavier are left out."], "structure": {"cell": {"a": 4.114, "c": 10.177}, "sites": [["Ca", "2a", 0, 0, 0], ["Cu", "4d", 0, 0.5, 0.25], ["Ge", "4e", 0, 0, 0.3778]], "relaxed_in": "r²SCAN", "starting_structure": "a calculated one from the Materials Project"}, "values": {"plasma_frequency_eV": 6.01, "rms_fermi_velocity_1e5_m_per_s": 8.99, "resistivity_times_mean_free_path_1e-16_ohm_m2": 12.4, "lowest_plasma_frequency_eV": 5.47, "highest_plasma_frequency_eV": 6.97, "resistivity_times_mean_free_path_along_best_axis_1e-16_ohm_m2": 9.6, "resistivity_times_mean_free_path_along_worst_axis_1e-16_ohm_m2": 14.6}, "ground_state": {"method": "r²SCAN", "program": "dft", "energy_above_hull_meV_per_atom": 0, "magnetic_order": "none"}, "notes_on_the_results": {"notes": ["The plasma frequency is 5.47 eV in the ab plane and 6.97 along c, with a root mean square of 6.01.", "The resistivity times λ is 14.6 × 10⁻¹⁶ Ω m² in the ab plane and 9.60 along c, with a harmonic mean of 12.4."]}, "run_times": {"this_property": ["r²SCAN single point with band energies, 3 runs (5 atoms, 512 k-points): from 4 s (bands at 89 k-points) to 18 s (bands at 320 k-points) on 4 vCPUs (AMD EPYC), summing to 36 s.", "BoltzTraP2, band interpolation and Boltzmann transport, 2 runs (5 atoms, 3 bands): 9 s (89 irreducible k-points) and 9 s (264 irreducible k-points) on 4 vCPUs (AMD EPYC).", "Together these used 3.6 vCPU-minutes."]}}